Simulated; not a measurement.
{"series": "decomposition of an adsorbed fragment, as the site changes (reaction: Ge₂H₅* → GeH₂* + GeH₃*; crystal: Si; face: (001)-2×1; cover of the other sites: none; other atom's group: H)", "what_changes": "the site", "about": "These values are gathered from the members' own records, and the series may have further members that aren't given here. A pair of members is compared in the methods that have both. The methods disagree on it if two put it in opposite orders, each by more than any stated margin, and it's otherwise too close to tell if one is within that margin. Signs are counted likewise. A percentage is null where the mean size is within the margin. Agreement between methods doesn't show that they're right.", "quantities": [{"quantity": "the reaction energy, in eV", "methods_and_checks": ["Plane-wave PAW DFT on slabs in the DFT code, with no zero-point terms. A learned potential proposed the structures, r²SCAN+rVV10 converged them, and any other method is a single point on those. This sort of step missed our check against measurements. Against a barrier that we estimated from the measured lifetime of SiH₃ on Si(001) and an assumed prefactor, with zero-point terms added and the lowest of our mechanisms, r²SCAN+rVV10 was 0.34 eV too low (36% of its size). On the same structures the error was 0.34 eV (37%) in HSE06-D3(BJ), 0.53 eV (56%) in rev-vdW-DF2, 0.40 eV (43%) in RPBE. RPBE has no dispersion term, so can put a state that dispersion binds, as it does a large adsorbed molecule, far too high. The methods' agreement is therefore also counted without it."], "members": [{"member": "at neighbouring atoms of two dimers in one row (Si–Ge₂H₅ and Si–H)", "note": "Its own record lists a doubt.", "r²SCAN+rVV10": -0.85, "HSE06-D3(BJ)": -0.83, "rev-vdW-DF2": -0.76, "RPBE": -0.81}, {"member": "at the two atoms of one dimer (Si–Ge₂H₅ and Si–H)", "note": "Its own record lists a doubt.", "r²SCAN+rVV10": -0.78, "HSE06-D3(BJ)": -0.74, "rev-vdW-DF2": -0.69, "RPBE": -0.77}], "agreement": {"margin": 0.03, "all methods but RPBE": {"on_each_member's_sign": {"agree": 2, "disagree": 0}, "on_each_pair's_order": {"agree": 1, "disagree": 0}}, "all methods": {"on_each_member's_sign": {"agree": 2, "disagree": 0}, "on_each_pair's_order": {"agree": 1, "disagree": 0}}, "HSE06-D3(BJ) against r²SCAN+rVV10": {"on_each_member's_sign": {"agree": 2, "disagree": 0}, "on_each_pair's_order": {"agree": 1, "disagree": 0}, "mean_difference": 0.03, "mean_absolute_difference_as_percent_of_the_mean_size": 3.7, "mean_absolute_difference_in_changes_between_members_as_percent_of_their_mean_size": 28.6}, "rev-vdW-DF2 against r²SCAN+rVV10": {"on_each_member's_sign": {"agree": 2, "disagree": 0}, "on_each_pair's_order": {"agree": 1, "disagree": 0}, "mean_difference": 0.09, "mean_absolute_difference_as_percent_of_the_mean_size": 11.0, "mean_absolute_difference_in_changes_between_members_as_percent_of_their_mean_size": 0.0}, "RPBE against r²SCAN+rVV10": {"on_each_member's_sign": {"agree": 2, "disagree": 0}, "on_each_pair's_order": {"agree": 1, "disagree": 0}, "mean_difference": 0.025, "mean_absolute_difference_as_percent_of_the_mean_size": 3.1, "mean_absolute_difference_in_changes_between_members_as_percent_of_their_mean_size": 42.9}}}]}